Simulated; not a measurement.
{"formula": "CuAlP2S6", "space_group": "R3", "property": "effective masses", "method": {"name": "r²SCAN+rVV10 without spin–orbit coupling or phonons, as the bare bands' conductivity masses, averaged over each edge's carriers at 300 K", "program": "The DFT code and BoltzTraP2 26.3.1", "known_error": "In our tests against HSE06 with spin–orbit coupling, r²SCAN's mean masses were 8% off for the electrons of 12 semiconductors and 13% off for the holes of nine, which were mostly too light."}, "notes": ["A carrier's mass is the harmonic mean over directions.", "The distance to the next band is the least at one k-point, among the states within 0.1 eV of the edge.", "Coordinates of k are in the reciprocal axes of the conventional cell.", "The remaining notes are on the crystal's structure and ground state.", "r²SCAN+rVV10 puts Cu's and Ag's filled d levels too high, so such a compound's gap is typically 0.6 to 1.1 eV too narrow, and can close."], "structure": {"cell": {"a": 5.952, "c": 19.341}, "sites": [["Cu", "3a", 0, 0, 0], ["Al", "3a", 0, 0, 0.4106], ["P", "3a", 0, 0, 0.6802], ["P", "3a", 0, 0, 0.793], ["S", "9b", 0.0055, 0.3501, 0.1514], ["S", "9b", 0.0191, 0.6426, 0.9856]], "relaxed_in": "r²SCAN+rVV10", "starting_structure": "a calculated one, made by putting other elements into a structure from the Materials Project or the Crystallography Open Database and relaxing it with the learned potential PET-OMat"}, "values": {"electron_mass_mₑ": 0.36, "electron_masses_by_direction_mₑ": {"in the ab plane": 0.26, "along c": 1.7}, "electron_density_of_states_mass_mₑ": 0.48, "effective_density_of_conduction_states_at_300_K_per_cm3": 8.4e+18, "conduction_bottom_at": "Γ", "distance_to_the_next_conduction_band_eV": 0.98, "hole_mass_mₑ": 1.3, "hole_masses_by_direction_mₑ": {"in the ab plane": 0.87, "along c": 42}, "hole_density_of_states_mass_mₑ": 5.3, "effective_density_of_valence_states_at_300_K_per_cm3": 3e+20, "valence_top_at": "near k = (0.69, −0.35, 0.14)", "distance_to_the_next_valence_band_eV": 0.0}, "ground_state": {"method": "r²SCAN+rVV10", "program": "dft", "energy_above_hull_meV_per_atom": 3, "magnetic_order": "none"}, "run_times": {"this_property": ["r²SCAN+rVV10 single point with band energies, 2 runs (10 atoms, 4×4×4 k-mesh): 7 s (bands at 1 k-point) and 13 s (bands at 43 k-points) on 4 vCPUs (AMD EPYC).", "r²SCAN+rVV10 single point with band energies, 5 runs (10 atoms, 4×4×4 k-mesh): from 9 s (bands at 320 k-points) to 14 s (bands at 270 k-points) on 16 vCPUs (AMD EPYC), summing to 59 s.", "BoltzTraP2, band interpolation and Boltzmann transport (10 atoms, 3 bands, 773 irreducible k-points): 24 s on 4 vCPUs (AMD EPYC).", "Together these used 19 vCPU-minutes."]}}